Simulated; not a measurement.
{"property": "adsorption energy", "adsorbate": "HF", "adsorbate_name": "hydrogen fluoride", "adsorbate_formula": "HF", "surface": "bare β-Ga₂O₃(010)", "series": ["Adsorption of the hydrides of C, N, O and F on bare β-Ga₂O₃(010), changing the element", "Adsorption of the hydrogen halides on bare β-Ga₂O₃(010), changing the halogen", "Adsorption of fluorinating gases on bare β-Ga₂O₃(010), changing the gas", "Adsorption of HF on bare oxides, changing the oxide", "Adsorption of HF on β-Ga₂O₃(010), changing how the surface is ended"], "definition": "The energy of the slab with one adsorbate, less those of the relaxed clean slab and the free adsorbate, so that a negative one means binding. It has no zero-point, thermal or spin–orbit term.", "method": "Plane-wave PAW DFT, with a dipole correction and Gaussian smearing of 0.01 eV, extrapolated to none. r²SCAN+rVV10 relaxed the slabs at a cutoff of 570 eV with the Γ point. rev-vdW-DF2, RPBE-D3, HSE06-D3 and ωB97M-V are self-consistent single points on those structures, at 510 eV (570 for ωB97M-V). D3 is the dftd3 library's, with zero damping for RPBE and Becke–Johnson damping for HSE06. The free adsorbate is in a box, at Γ. The DFT code's cutoffs are the middle of a smooth edge, and its single points have its search for lower electronic states. The slab's runs have no spin, and that with the adsorbate was tested for a magnetic state.", "slab": "The slab was cut from the bulk crystal, with 6 planes, of which the lowest 2 are held. Its back is bare and relaxed. Its cell has 48 Ga and 72 O, and one adsorbate on one side, which is 0.73 per nm².", "search": "The learned potential PET-MAD with D3 proposed poses from 80 starts and 24 further moves, and a second search proposed other sites for a product. DFT took a few steps in 14 trials, and went on to relax 9. The search was for the whole molecule, and didn't look for its reactions, whose products may lie much lower. Starts were put in contact, so a barrier may lie between the gas and a structure here.", "known_errors": "Against 25 measured energies of small molecules on bare MgO, TiO₂ and ZnO, r²SCAN+rVV10 passed our check. It missed them by 0.12 eV on average (20% of their mean), always binding too strongly, and changes between like cases by 0.08 eV (23%). The other methods' errors in the energies were 9% in rev-vdW-DF2, 17% in RPBE-D3, 24% in HSE06-D3 and 19% in ωB97M-V. None of those adsorbates split or took the slab's atoms, so this case counts as unchecked. In 76 adsorptions of molecules on silicon and, less often, its oxide and nitride, mostly weak ones, the mean differences from our values corrected to CCSD(T) were 8% (0.05 eV) for r²SCAN+rVV10, 10% for rev-vdW-DF2, 12% for ωB97M-V, 15% for RPBE-D3 and 17% for HSE06-D3. In 70 random cases, two searches that were at least as thorough as this one differed by over 0.05 eV in five (by up to 1.2 eV, or about 50%), and in a sixth only one of them found a minimum with the molecule whole. So a lower structure is missed in a few per cent or more. In 25 cases, 1.3 to 2 times the area moved the energy by 0.02 eV on average (1%), and 0.19 at most. In 27 cases on nine crystalline faces, a slab half as thick again moved it by 0.01 eV on average (1%) and 0.08 at most, but on rutile TiO₂(110) the thickness moved it by up to 0.3 eV (12%).", "notes": ["The energies here count from a higher, metastable form."], "outcome": "No start stayed whole when DFT relaxed it, even one that began with no bond to the surface, so there is no value for the whole adsorbate. The rest is for the lowest product of those starts or of the same at other sites, which needn't be the lowest that there is.", "energy_of_that_product_eV": {"r²SCAN+rVV10": -2.62, "rev-vdW-DF2": -2.24, "RPBE-D3": -2.04, "HSE06-D3": -2.48, "ωB97M-V": -2.6}, "agreement": "The 5 functionals agree on the sign. They span 0.58 eV, or 22% of r²SCAN+rVV10's value.", "in_r²SCAN+rVV10": {"geometry": {"about": "A bond here is a distance within 0.4 Å of the sum of two covalent radii, or 0.3 Å with H.", "binding": "It is split into F (bonded to the surface's Ga) and H (bonded to the surface's O). Within the adsorbate 1 F–H bond opened.", "bonds_to_the_surface": {"adsorbate H to surface O (which had bonds to 2 Ga)": {"ang": [0.96], "bond_index_ICOBI": [0.81]}, "adsorbate F to surface Ga (which had bonds to 3 O)": {"ang": [1.89, 1.97], "bond_index_ICOBI": [0.45, 0.36]}}, "height_of_its_lowest_F_over_the_outermost_O_ang": 0.99, "largest_move_in_the_slab_but_for_H_ang": {"Ga": 0.6}, "shortest_distance_to_its_periodic_images_ang": 8.71}, "rVV10's_term_within_the_whole_eV": -0.08, "bader_charges_e": {"net_on_the_adsorbate's_atoms": -0.15, "at_its_closest_bonds_before_and_after": {"adsorbate H": [0.72, 0.6], "surface O (which had bonds to 2 Ga)": [-1.24, -1.26], "adsorbate F": [-0.72, -0.75], "surface Ga (which had bonds to 3 O)": [1.85, 2.0]}}, "dipole_of_the_free_adsorbate_debye": 1.79, "shift_of_the_vacuum_level_on_adsorption_eV": -0.27, "other_relaxed_structures": [{"binding": "It is split into F (bonded to the surface's Ga) and H (bonded to the surface's O). Within the adsorbate 1 F–H bond opened. Within the slab 1 Ga–O bond formed.", "energy_from_the_same_zero_eV": -2.51}], "structure": {"about": "In Å, from the slab's nearest atom, with z along the outward normal.", "cell_ang": [[11.595, 0.0, 0.0], [-2.913, 11.854, 0.0], [0.0, 0.0, 25.0]], "adsorbate": ["F -2.88 -1.65 0.93", "H 0.28 0.52 0.76"], "nearest_atoms_of_the_slab": ["O 0.00 0.00 0.00", "Ga -1.78 -0.58 -0.17", "Ga -4.12 -2.76 -0.13", "Ga 1.32 0.19 -1.57", "O -2.76 -3.97 -0.19", "O 2.75 0.61 -0.06", "O -2.98 0.74 -0.12", "O -4.17 -1.60 -1.60", "O -1.50 -1.61 -1.63", "O 1.42 2.16 -1.61", "O -5.76 -3.36 0.09", "Ga 2.90 2.47 -0.46", "Ga -1.29 -3.56 -1.53", "O 1.57 -1.71 -1.64", "Ga -4.50 0.31 -1.52", "O -0.11 -3.61 -0.08", "O -5.66 0.40 -0.06", "O -1.52 2.35 -1.81", "Ga -0.02 3.37 -1.54", "O 0.15 0.22 -3.09"]}}, "orbital_levels_from_the_vacuum_eV": {"about": "A thin slab's edges differ from a thick crystal's, and may be those of either face. An empty level within 1.2 eV of the vacuum is left out.", "r²SCAN+rVV10": {"clean_slab_over_the_whole_zone": {"highest_filled": -6.41, "lowest_empty": -4.49}, "free_adsorbate": {"highest_filled": -10.07}, "with_the_adsorbate_on_the_mesh": {"highest_filled": -6.15, "lowest_empty": -4.24, "shares_of_those_on_the_adsorbate": [0.0, 0.02]}}, "HSE06": {"clean_slab_over_the_whole_zone": {"highest_filled": -7.19, "lowest_empty": -4.08}, "free_adsorbate": {"highest_filled": -11.42}, "with_the_adsorbate_on_the_mesh": {"highest_filled": -6.93, "lowest_empty": -3.84, "shares_of_those_on_the_adsorbate": [0.0, 0.02]}}}, "runs_below": "They are those on the slab with its adsorbate, and any that ran out of memory. The references' had like inputs, and are left out with their warnings. The first steps were stopped after six on purpose, which the DFT code can call a failure.", "run_times": ["search for poses with the learned potential PET-MAD-S 1.6.0 and D3 (122 atoms): 922 s on 16 vCPUs (AMD EPYC).", "r²SCAN+rVV10 first steps from several poses in the DFT code, 4 runs (122 atoms): 244 to 310 s each on 8 vCPUs (AMD EPYC).", "r²SCAN+rVV10 relaxation, 8 runs (122 atoms): 86 to 214 s each on 8 vCPUs (AMD EPYC).", "relaxations with a learned potential, and not DFT (122 atoms): 21 s on one shared H100.", "r²SCAN+rVV10 single point, 2 runs (122 atoms): 120 to 319 s each on 8 vCPUs (AMD EPYC, Intel Xeon).", "rev-vdW-DF2 and RPBE single points (122 atoms): 29 s on 8 vCPUs (AMD EPYC).", "HSE06 single point (122 atoms): 17 s on one H200.", "ωB97M-V single point (122 atoms): 18 s on one H200."]}